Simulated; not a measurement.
{"fragment": "CpH", "formula": "C5H6", "abbreviations": {"CpH": "cyclopentadiene, C5H6"}, "face": "Pt(111)", "about": "Part of a network of reactions for the thermal atomic layer deposition of Pt on itself. The slab was cut from the crystal at rev-vdW-DF2's lattice (a = 3.954 Å), and is 6.8 Å thick, with its lowest 50% of atoms held. In rev-vdW-DF2's tests of this slab with Cl, CO and an adatom, a finer k-mesh than the energies' moved an energy of adsorption by up to 0.02 eV (1.5%), a wider cell (where the site was the same) by 0.03 eV (1.7%), and more held layers by 0.04 eV (2.7%), where the percentages are of those energies' mean size.", "method": "Plane-wave PAW DFT. rev-vdW-DF2 made the structures and vibrations, from starts that learned potentials proposed, and r²SCAN+rVV10, optB88-vdW and RPBE are single points on those structures. optB88-vdW is close kin to rev-vdW-DF2, so their agreement shows little, and RPBE has no dispersion, so it binds large fragments too weakly. A star marks what is adsorbed. Each fragment is alone in its cell on a clean face, where a film that grows is crowded and rough. Energies are electronic, with no zero-point energy unless they say so. The slab is Pt76, with its lowest 38 atoms held, in a cell of 1.29 nm² by 25 Å, with a dipole correction. Its k-mesh is 2×2 shifted for structures and 3×3 shifted for energies, which are extrapolated from a Gaussian smearing of 0.2 eV. Each energy had a search for lower electronic states. rev-vdW-DF2's also tested for a magnet, and the other methods have spin only where it found one. Free molecules and solids were relaxed in rev-vdW-DF2 too, in cells and meshes of their own, and each method has one cutoff for them and the slab. Atoms count as bonded within 1.22 times the sum of their covalent radii plus 0.1 Å, and hollows of different stacking aren't told apart. Wavenumbers are with the slab held still, so by the reduced mass the stretch of a bond to one of its atoms is too low, by up to about half where that atom is much the lighter.", "search": "The learned potential PET-MAD relaxed 112 starts, which were made by docking it at random sites. It then tried 96 changes to the lowest. Another learned potential relaxed 144 more starts. DFT relaxed 4 of the proposed structures.", "known_errors": ["Against 9 binding energies of H, O and small molecules on Ru, Rh and Ir, derived from measurements, the mean absolute error was 0.33 eV (29% of the mean size) in rev-vdW-DF2, 0.49 (43%) in r²SCAN+rVV10, 0.33 (29%) in optB88-vdW and 0.29 (25%) in RPBE. In rev-vdW-DF2, all of them were too strong. RPBE's error is mostly that of NH₃ and two alkanes, which it binds too weakly or not at all. In rev-vdW-DF2, 7 differences between them of over 0.2 eV (0.61 on average) were 25% off, and 100% had the right sign. So rev-vdW-DF2 missed our pass mark (0.2 eV and 25%, with differences under 50% off and 85% right in sign). Trends between faces are barely tested. No measured case had a halogen, a precursor or a large ligand, or was on Mo or a compound.", "A random 75 early fragments were searched again, about three times as hard and from another seed. In rev-vdW-DF2 that found a state over 0.1 eV lower (3% of a mean formation energy) in 6 of them, by at most 0.8 eV. The larger ones among them had had about 50 to 65 starts on PET-MAD, where later ones have 112."], "first_starts_that_became_something_else_on_PET-MAD": {"cyclo[CCHCH2CHCH]* + H*": 1, "cyclo[CH(CH)CH2CHCH]*": 1, "cyclo[CCH2CH2CHCH]*": 1}, "adsorption_energy_eV": {"reaction": "CpH(g) → CpH*", "rev-vdW-DF2": -2.37, "r²SCAN+rVV10": -2.82, "optB88-vdW": -2.25, "RPBE": -0.87, "range": "1.95 eV, 94% of their mean size (0.57 eV without RPBE)", "signs": "agree"}, "formation_energy_eV": {"reaction": "5 CH4(g) → CpH* + 7 H2(g)", "rev-vdW-DF2": 3.63, "r²SCAN+rVV10": 3.94, "optB88-vdW": 3.72, "RPBE": 5.63, "range": "2.00 eV, 47% of their mean size (0.31 eV without RPBE)", "signs": "agree"}, "desorption": {"about": "Whole, by detailed balance with an ideal gas, assuming that every collision sticks with no barrier, on 15 sites a nm². It may react sooner. The adsorbate's atoms vibrate harmonically on a rigid slab, with imaginary modes and those under 50 cm⁻¹ raised to that, which understates the entropy of what is loosely bound.", "°C": [200, 300, 400], "rev-vdW-DF2_zero_point_change_on_adsorbing_eV": 0.06, "free_energy_of_adsorption_at_10_Pa_eV": {"rev-vdW-DF2": [-0.92, -0.63, -0.34], "r²SCAN+rVV10": [-1.38, -1.09, -0.8], "optB88-vdW": [-0.81, -0.51, -0.22], "RPBE": [0.58, 0.87, 1.16]}, "log10_rate_constant_per_s": {"rev-vdW-DF2": [-5.8, -1.6, 1.4], "r²SCAN+rVV10": [-10.7, -5.6, -2.0], "optB88-vdW": [-4.6, -0.6, 2.3], "RPBE": [10.1, 11.6, 12.6], "range": [20.8, 17.2, 14.6], "range_without_RPBE": [6.1, 5.0, 4.3]}}, "in_rev-vdW-DF2": {"bonded": "C to 1 Pt (×4)", "bonds_to_the_slab_Å": {"C1–Pt(s)": [2.2], "C3–Pt(s)": [2.2], "C5–Pt(s)": [2.11], "C10–Pt(s)": [2.11]}, "own_bonds_Å": {"C1–C3": 1.44, "C3–C5": 1.49, "C5–C7": 1.53, "C1–C10": 1.49, "C7–C10": 1.53}, "bader_charge_e": 0.15, "bader_charges_e": {"C1": -0.06, "C3": -0.06, "C5": -0.04, "C7": 0.04, "C10": -0.04}, "work_function_eV": {"clean": 5.95, "with_it": 5.01}, "d_band_centre_of_the_bonded_atoms_when_clean_eV": -2.18, "largest_move_of_a_slab_atom_Å": 0.18, "wavenumbers_cm-1": "136 138 150 321 360 407 522 590 719 736 814 846 871 917 920 946 960 994 1003 1036 1111 1182 1233 1242 1295 1337 1404 2850 2952 3023 3024 3077 3089", "poses_and_their_eV_above_it_on_the_structures_mesh": [["C to 1 Pt (×4)", 0.0], ["C to 1 Pt (×4)", 0.05], ["C to 1 Pt (×4)", 0.18]], "structure_Å": "C1 0.00 0.00 2.18; H2 0.98 -0.29 2.55; C3 -1.15 -0.86 2.18; H4 -1.15 -1.88 2.56; C5 -2.38 -0.01 2.17; H6 -3.26 -0.45 2.65; C7 -1.90 1.35 2.69; H8 -1.86 1.29 3.80; H9 -2.53 2.20 2.43; C10 -0.46 1.42 2.17; H11 0.21 2.14 2.64; Pt(s) -0.23 -0.90 0.18; Pt(s) -2.84 0.17 0.12; Pt(s) -0.51 1.91 0.12"}, "run_times": ["a search for a fragment's poses with the learned potential PET-MAD (87 atoms): 558 s on 16 vCPUs (Intel Xeon).", "relaxations with a learned potential, and not DFT (87 atoms): 19 s on one shared H100.", "rev-vdW-DF2 relaxation of a slab, 5 runs (76 to 87 atoms): 85 to 212 s each on 16 vCPUs (AMD EPYC, Intel Xeon).", "rev-vdW-DF2 single point on a slab, with a search for lower electronic states, 3 runs (76 to 87 atoms): 26 to 482 s each on 16 vCPUs (AMD EPYC).", "r²SCAN+rVV10 single point on a slab, with a search for lower electronic states, 2 runs (76 to 87 atoms): 201 to 302 s each on 16 vCPUs (AMD EPYC).", "optB88-vdW single point on a slab, with a search for lower electronic states, 2 runs (76 to 87 atoms): 106 to 180 s each on 16 vCPUs (AMD EPYC, Intel Xeon).", "RPBE single point on a slab, with a search for lower electronic states, 2 runs (76 to 87 atoms): 86 to 88 s each on 16 vCPUs (Intel Xeon).", "rev-vdW-DF2 force constants of an adsorbate by finite differences in the DFT code, 2 runs (87 atoms): 789 to 1,067 s each on 16 vCPUs (AMD EPYC)."]}